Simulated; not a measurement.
{"material": "amorphous P₂Zr₂O₉ on Si", "family": "amorphous insulators on silicon, germanium and other cubic channels", "design": {"channel": "Si", "host": "P", "guest": "Zr", "share": 0.5, "nitrogen": 0}, "what": "one periodic stack of amorphous P₂Zr₂O₉ and Si(001), with two interfaces", "formula": "Zr18O97P18Si88", "method": "A stack is periodic, with two abrupt interfaces on Si(001), and has no native oxide, interlayer, hydrogen or fixed charge. The insulator has just enough extra anions to take the electrons of the faces' cut bonds. The insulator was melted and quenched between the faces by the learned potential PET-MAD, with every mass set to 25 u, under restraints that keep the channel whole, its back bonds free of anions, the anions apart and the film unpolarised. Then r²SCAN relaxed it for up to about eight steps at one k-point, with the channel's inner planes held, and lined up the two sides by the potentials at their atoms. The insulator's edges are medians over 6 cells of the glass alone, which PET-MAD quenched and r²SCAN relaxed. They are from PBE0 with 1/ε∞ of exact exchange, in one snapshot of PET-MAD's zero-point and 300 K vibrations. The channel's edges are HSE06's at r²SCAN's lattice, with the valence edge raised as spin–orbit coupling raises r²SCAN's. The code is our DFT code, but for the channel's lattice and spin–orbit shift and the glass's ε∞, which are VASP's.", "check_against_measurements": {"summary": "This method failed its check, against internal photoemission from one group on 12 channels and photoemission from seven groups on silicon. Between channels, a change in the insulator's conduction edge over the channel's valence edge was 0.68 eV off (root mean square), where 0.5 was allowed and predicting no change gives 0.70. A change of insulator was 0.69 eV off for electrons, against 0.64, and 0.87 for holes, against 0.92. Without silica, both were about twice as far off as predicting no change. Against internal photoemission, the conduction edges of insulators other than silica lay 0.5 eV too low on silicon, on average, and 0.5 eV too high on germanium. Barriers for holes were 0.7 eV too high on average, and Al₂O₃'s and HfO₂'s on silicon 0.9 to 2.3 eV too high. Nine of the alloy channels weren't compared, SiGe among them. The channel's gap, which the barrier for electrons subtracts, is unchecked, as are the density, the permittivity and the bonds.", "properties": {}}, "caveats": ["The potential feels no long-range field, and it sets where the ions near the interface end up, and so the interface's dipole. Melting eight pairs again in r²SCAN moved their mean barriers by up to 0.7 eV, and the standard errors leave that out.", "A stack has a gap if r²SCAN gives it over 0.3 eV at its one k-point. The others are averaged in, and the mean is unsound if they are the majority.", "By our own rule, a cell is partly crystallised if its cations' strongest Bragg peak is over half a perfect crystal's. Glassy ones have 0.15 to 0.4 of it, and some lie between.", "The hybrid's gaps of these glasses can miss those of real films by about 2 eV either way. Silica's is 9.9 eV against a measured 8.9 (Afanas'ev and Stesmans, 2000)."], "against_photoemission": "This very pair wasn't compared. In the check's ZrO₂ on Si, the insulator's conduction edge over the channel's valence edge is 0.57 eV below the median of 3 series of measurements (whose values span 1.0 eV), and the barrier for holes is 0.30 eV above the median of 3 series of measurements (whose values span 0.6 eV). This design may miss by another amount.", "this_stack": {"electron_barrier_ev": 2.018, "hole_barrier_ev": 4.475, "r2scan_gap_at_one_k_point_ev": 1.378}, "mean_of_all_stacks": {"electron_barrier_ev": 2.319, "hole_barrier_ev": 4.177, "percent_with_a_gap": 80.0}, "partly_crystallised": false, "strongest_bragg_peak_of_the_cations": 0.246, "mean_atom_of_the_channel_faces": {"bonds_to_insulator_anions": 2.062, "bonds_to_insulator_cations": 0.0, "bonds_along_the_face": 0.0, "share_with_under_four_bonds": 0.062}, "largest_force_left_ev_angstrom": 0.076, "quench_ps": 13.8, "structure_from_learned_potential": {"lattice_angstrom": [[10.88, 0.0, 0.0], [0.0, 10.88, 0.0], [0.0, 0.0, 34.015]], "sites_fractional": [["Si", 0.0381, 0.0359, 0.3966], ["Si", 0.2328, 0.2527, 0.4029], ["Si", 0.9237, 0.4859, 0.4194], ["Si", 0.2857, 0.7757, 0.3944], ["Si", 0.4769, 0.9893, 0.393], ["Si", 0.7674, 0.25, 0.3996], ["Si", 0.5459, 0.54, 0.4032], ["Si", 0.7084, 0.7756, 0.4143], ["Si", 0.1052, 0.4019, 0.3588], ["Si", 0.3632, 0.1374, 0.3582], ["Si", 0.1343, 0.8805, 0.3591], ["Si", 0.3914, 0.6245, 0.3603], ["Si", 0.626, 0.3738, 0.3642], ["Si", 0.8838, 0.1266, 0.358], ["Si", 0.6332, 0.881, 0.3588], ["Si", 0.9361, 0.5631, 0.3559], ["Si", 0.0035, 0.2564, 0.3187], ["Si", 0.252, 0.004, 0.3177], ["Si", 0.0048, 0.7481, 0.3226], ["Si", 0.2552, 0.5045, 0.3208], ["Si", 0.5013, 0.2543, 0.3211], ["Si", 0.7555, 0.0036, 0.3192], ["Si", 0.5063, 0.7541, 0.3193], ["Si", 0.7544, 0.493, 0.3219], ["Si", 0.125, 0.125, 0.2799], ["Si", 0.375, 0.375, 0.2799], ["Si", 0.125, 0.625, 0.2799], ["Si", 0.375, 0.875, 0.2799], ["Si", 0.625, 0.125, 0.2799], ["Si", 0.875, 0.375, 0.2799], ["Si", 0.625, 0.625, 0.2799], ["Si", 0.875, 0.875, 0.2799], ["Si", 0.0, 0.0, 0.2399], ["Si", 0.25, 0.25, 0.2399], ["Si", 0.0, 0.5, 0.2399], ["Si", 0.25, 0.75, 0.2399], ["Si", 0.5, 0.0, 0.2399], ["Si", 0.75, 0.25, 0.2399], ["Si", 0.5, 0.5, 0.2399], ["Si", 0.75, 0.75, 0.2399], ["Si", 0.125, 0.375, 0.1999], ["Si", 0.375, 0.125, 0.1999], ["Si", 0.125, 0.875, 0.1999], ["Si", 0.375, 0.625, 0.1999], ["Si", 0.625, 0.375, 0.1999], ["Si", 0.875, 0.125, 0.1999], ["Si", 0.625, 0.875, 0.1999], ["Si", 0.875, 0.625, 0.1999], ["Si", 0.0, 0.25, 0.1599], ["Si", 0.25, 0.0, 0.1599], ["Si", 0.0, 0.75, 0.1599], ["Si", 0.25, 0.5, 0.1599], ["Si", 0.5, 0.25, 0.1599], ["Si", 0.75, 0.0, 0.1599], ["Si", 0.5, 0.75, 0.1599], ["Si", 0.75, 0.5, 0.1599], ["Si", 0.125, 0.125, 0.1199], ["Si", 0.375, 0.375, 0.1199], ["Si", 0.125, 0.625, 0.1199], ["Si", 0.375, 0.875, 0.1199], ["Si", 0.625, 0.125, 0.1199], ["Si", 0.875, 0.375, 0.1199], ["Si", 0.625, 0.625, 0.1199], ["Si", 0.875, 0.875, 0.1199], ["Si", 0.0032, 0.9993, 0.0799], ["Si", 0.2447, 0.2529, 0.0798], ["Si", 0.9992, 0.5033, 0.0799], ["Si", 0.2529, 0.7432, 0.0795], ["Si", 0.4995, 0.0007, 0.0803], ["Si", 0.7536, 0.2443, 0.08], ["Si", 0.5016, 0.4999, 0.0788], ["Si", 0.7453, 0.7492, 0.0801], ["Si", 0.127, 0.3858, 0.039], ["Si", 0.365, 0.1183, 0.0422], ["Si", 0.123, 0.8651, 0.0414], ["Si", 0.3781, 0.6239, 0.0367], ["Si", 0.6235, 0.3636, 0.0412], ["Si", 0.8848, 0.1274, 0.0388], ["Si", 0.6205, 0.8737, 0.0399], ["Si", 0.8624, 0.6171, 0.0407], ["Si", 0.9871, 0.2809, 0.9992], ["Si", 0.2611, 0.9739, 0.0018], ["Si", 0.9713, 0.7611, 0.0042], ["Si", 0.2782, 0.4766, 0.9954], ["Si", 0.4755, 0.256, 0.0037], ["Si", 0.7732, 0.9765, 0.0046], ["Si", 0.4778, 0.7734, 0.997], ["Si", 0.7605, 0.4675, 0.9998], ["O", 0.2773, 0.8006, 0.9044], ["O", 0.2584, 0.5074, 0.9491], ["O", 0.7181, 0.4102, 0.6073], ["O", 0.0673, 0.5293, 0.8105], ["O", 0.7221, 0.1627, 0.4374], ["O", 0.9427, 0.5304, 0.4628], ["O", 0.8093, 0.5108, 0.7886], ["P", 0.9294, 0.8654, 0.4594], ["Zr", 0.4615, 0.8027, 0.9012], ["O", 0.6659, 0.6912, 0.7792], ["Zr", 0.6451, 0.5106, 0.9027], ["O", 0.5019, 0.3729, 0.9041], ["P", 0.1386, 0.1003, 0.6931], ["O", 0.5187, 0.538, 0.6092], ["O", 0.8714, 0.0212, 0.6256], ["O", 0.8651, 0.3504, 0.4178], ["P", 0.0203, 0.6135, 0.5821], ["O", 0.3463, 0.3142, 0.5195], ["O", 0.717, 0.0242, 0.9624], ["O", 0.3812, 0.6981, 0.7807], ["Zr", 0.3323, 0.5616, 0.592], ["P", 0.6153, 0.4842, 0.5814], ["Zr", 0.5046, 0.4102, 0.4938], ["Zr", 0.8962, 0.1282, 0.6681], ["O", 0.7092, 0.8665, 0.5649], ["O", 0.048, 0.8097, 0.6983], ["O", 0.5074, 0.2514, 0.7163], ["O", 0.6697, 0.6308, 0.4083], ["O", 0.7946, 0.6368, 0.8939], ["O", 0.3294, 0.5016, 0.7085], ["O", 0.5479, 0.4618, 0.8025], ["O", 0.2445, 0.7378, 0.5083], ["O", 0.0224, 0.664, 0.8771], ["O", 0.2262, 0.7254, 0.4368], ["P", 0.9848, 0.2751, 0.844], ["O", 0.2104, 0.9704, 0.6894], ["P", 0.1929, 0.8923, 0.8817], ["O", 0.0057, 0.7035, 0.962], ["P", 0.1656, 0.4333, 0.8124], ["O", 0.8526, 0.6684, 0.7353], ["O", 0.7503, 0.6979, 0.4959], ["O", 0.2204, 0.9398, 0.4704], ["O", 0.064, 0.9, 0.9002], ["O", 0.9169, 0.0861, 0.9335], ["O", 0.636, 0.8482, 0.4469], ["Zr", 0.8134, 0.5426, 0.5096], ["Zr", 0.699, 0.3549, 0.8034], ["O", 0.2426, 0.0223, 0.8842], ["P", 0.7634, 0.4002, 0.6501], ["O", 0.8743, 0.7102, 0.8097], ["O", 0.5386, 0.2397, 0.4747], ["O", 0.0639, 0.2515, 0.9607], ["O", 0.6921, 0.5783, 0.5606], ["Zr", 0.927, 0.7622, 0.9124], ["O", 0.8014, 0.515, 0.6705], ["P", 0.6461, 0.2614, 0.7093], ["O", 0.8644, 0.3031, 0.6505], ["O", 0.8707, 0.8686, 0.9914], ["O", 0.7107, 0.129, 0.8992], ["O", 0.5559, 0.389, 0.5554], ["O", 0.2561, 0.4512, 0.8469], ["O", 0.8554, 0.909, 0.4934], ["O", 0.5026, 0.9742, 0.9103], ["O", 0.862, 0.7853, 0.4278], ["Zr", 0.5251, 0.1509, 0.907], ["O", 0.9444, 0.5306, 0.5551], ["Zr", 0.1107, 0.1228, 0.9205], ["O", 0.9788, 0.3887, 0.8706], ["O", 0.8338, 0.7702, 0.6491], ["O", 0.4901, 0.5145, 0.4459], ["Zr", 0.3329, 0.8613, 0.8003], ["O", 0.5243, 0.6246, 0.8764], ["P", 0.1899, 0.8102, 0.472], ["O", 0.4316, 0.0234, 0.7928], ["Zr", 0.909, 0.5564, 0.8489], ["Zr", 0.8476, 0.8566, 0.5991], ["P", 0.4663, 0.1518, 0.8081], ["O", 0.9977, 0.5879, 0.6259], ["O", 0.6395, 0.0458, 0.4963], ["O", 0.5182, 0.0594, 0.4336], ["O", 0.5222, 0.7291, 0.9537], ["O", 0.3802, 0.2419, 0.7862], ["O", 0.8725, 0.3732, 0.9892], ["Zr", 0.9327, 0.655, 0.6797], ["Zr", 0.519, 0.6395, 0.8124], ["O", 0.3706, 0.8776, 0.9891], ["O", 0.0935, 0.1441, 0.6533], ["O", 0.104, 0.3005, 0.8164], ["O", 0.8728, 0.266, 0.8173], ["O", 0.1951, 0.877, 0.755], ["O", 0.7342, 0.4324, 0.8586], ["P", 0.2796, 0.275, 0.556], ["O", 0.3876, 0.8773, 0.4072], ["O", 0.3801, 0.3663, 0.9927], ["O", 0.1087, 0.5702, 0.698], ["O", 0.6875, 0.4316, 0.4914], ["O", 0.3029, 0.3252, 0.4347], ["O", 0.0175, 0.0802, 0.7158], ["O", 0.043, 0.7855, 0.4751], ["O", 0.2335, 0.4237, 0.7732], ["O", 0.5171, 0.1913, 0.9634], ["P", 0.6054, 0.1258, 0.4621], ["O", 0.193, 0.8489, 0.8384], ["O", 0.476, 0.79, 0.5081], ["O", 0.4625, 0.8163, 0.8406], ["O", 0.1563, 0.592, 0.5733], ["O", 0.799, 0.9098, 0.9037], ["O", 0.2756, 0.5996, 0.6461], ["O", 0.3983, 0.5724, 0.5262], ["P", 0.7924, 0.0373, 0.9225], ["O", 0.6004, 0.1888, 0.8004], ["Zr", 0.319, 0.4053, 0.9028], ["P", 0.3784, 0.7137, 0.5273], ["P", 0.2424, 0.5948, 0.6895], ["O", 0.2956, 0.3751, 0.588], ["O", 0.7127, 0.3282, 0.7417], ["O", 0.693, 0.506, 0.9597], ["P", 0.8022, 0.6501, 0.7766], ["O", 0.2687, 0.7383, 0.7022], ["O", 0.2285, 0.1914, 0.7125], ["O", 0.0179, 0.1609, 0.8662], ["O", 0.1255, 0.1475, 0.4115], ["O", 0.9821, 0.9777, 0.4381], ["O", 0.1904, 0.0289, 0.9649], ["O", 0.4444, 0.1646, 0.8522], ["O", 0.2584, 0.2475, 0.9114], ["P", 0.1732, 0.845, 0.7127], ["Zr", 0.6629, 0.8537, 0.507], ["O", 0.362, 0.7396, 0.5711], ["Zr", 0.3382, 0.3247, 0.7365], ["O", 0.9838, 0.7509, 0.5747], ["O", 0.6455, 0.3487, 0.6712], ["O", 0.7195, 0.1475, 0.6965]]}, "structure_after_r2scan": {"lattice_angstrom": [[10.88, 0.0, 0.0], [0.0, 10.88, 0.0], [0.0, 0.0, 34.015]], "sites_fractional": [["Si", 0.0342, 0.0475, 0.3981], ["Si", 0.2261, 0.2675, 0.4043], ["Si", 0.879, 0.506, 0.4222], ["Si", 0.2768, 0.781, 0.3939], ["Si", 0.4665, 0.9952, 0.3924], ["Si", 0.7573, 0.2575, 0.3987], ["Si", 0.5342, 0.5459, 0.4005], ["Si", 0.6922, 0.7811, 0.4146], ["Si", 0.1073, 0.4024, 0.359], ["Si", 0.3559, 0.1464, 0.359], ["Si", 0.1259, 0.8877, 0.36], ["Si", 0.3836, 0.6317, 0.3588], ["Si", 0.6186, 0.3782, 0.363], ["Si", 0.8817, 0.1354, 0.3587], ["Si", 0.6254, 0.8885, 0.3585], ["Si", 0.9368, 0.5639, 0.3585], ["Si", 0.0056, 0.2583, 0.3185], ["Si", 0.251, 0.0057, 0.3185], ["Si", 0.0023, 0.7485, 0.3231], ["Si", 0.2541, 0.5038, 0.3199], ["Si", 0.4988, 0.2533, 0.3204], ["Si", 0.7568, 0.0058, 0.3198], ["Si", 0.5051, 0.7565, 0.3187], ["Si", 0.7556, 0.495, 0.3221], ["Si", 0.125, 0.125, 0.2799], ["Si", 0.375, 0.375, 0.2799], ["Si", 0.125, 0.625, 0.2799], ["Si", 0.375, 0.875, 0.2799], ["Si", 0.625, 0.125, 0.2799], ["Si", 0.875, 0.375, 0.2799], ["Si", 0.625, 0.625, 0.2799], ["Si", 0.875, 0.875, 0.2799], ["Si", 0.0, 0.0, 0.2399], ["Si", 0.25, 0.25, 0.2399], ["Si", 0.0, 0.5, 0.2399], ["Si", 0.25, 0.75, 0.2399], ["Si", 0.5, 0.0, 0.2399], ["Si", 0.75, 0.25, 0.2399], ["Si", 0.5, 0.5, 0.2399], ["Si", 0.75, 0.75, 0.2399], ["Si", 0.125, 0.375, 0.1999], ["Si", 0.375, 0.125, 0.1999], ["Si", 0.125, 0.875, 0.1999], ["Si", 0.375, 0.625, 0.1999], ["Si", 0.625, 0.375, 0.1999], ["Si", 0.875, 0.125, 0.1999], ["Si", 0.625, 0.875, 0.1999], ["Si", 0.875, 0.625, 0.1999], ["Si", 0.0, 0.25, 0.1599], ["Si", 0.25, 0.0, 0.1599], ["Si", 0.0, 0.75, 0.1599], ["Si", 0.25, 0.5, 0.1599], ["Si", 0.5, 0.25, 0.1599], ["Si", 0.75, 0.0, 0.1599], ["Si", 0.5, 0.75, 0.1599], ["Si", 0.75, 0.5, 0.1599], ["Si", 0.125, 0.125, 0.1199], ["Si", 0.375, 0.375, 0.1199], ["Si", 0.125, 0.625, 0.1199], ["Si", 0.375, 0.875, 0.1199], ["Si", 0.625, 0.125, 0.1199], ["Si", 0.875, 0.375, 0.1199], ["Si", 0.625, 0.625, 0.1199], ["Si", 0.875, 0.875, 0.1199], ["Si", 0.0027, 0.9994, 0.0797], ["Si", 0.2448, 0.2518, 0.08], ["Si", 0.999, 0.503, 0.0801], ["Si", 0.2512, 0.7445, 0.0795], ["Si", 0.4988, 0.0006, 0.0802], ["Si", 0.7534, 0.2438, 0.0801], ["Si", 0.5008, 0.5003, 0.0792], ["Si", 0.7449, 0.7492, 0.0802], ["Si", 0.1246, 0.3827, 0.0394], ["Si", 0.3627, 0.1165, 0.0417], ["Si", 0.121, 0.8651, 0.0406], ["Si", 0.3757, 0.6233, 0.037], ["Si", 0.6217, 0.3632, 0.0418], ["Si", 0.883, 0.1257, 0.0383], ["Si", 0.6188, 0.8722, 0.0395], ["Si", 0.8611, 0.6165, 0.0408], ["Si", 0.9838, 0.2805, 0.9995], ["Si", 0.2597, 0.972, 0.001], ["Si", 0.9688, 0.7596, 0.0042], ["Si", 0.2742, 0.4752, 0.9972], ["Si", 0.4722, 0.2573, 0.0049], ["Si", 0.7715, 0.9743, 0.0046], ["Si", 0.4749, 0.7716, 0.9974], ["Si", 0.7589, 0.4659, 0.001], ["O", 0.2584, 0.8005, 0.9062], ["O", 0.2487, 0.5074, 0.9508], ["O", 0.6657, 0.3952, 0.6064], ["O", 0.0493, 0.5382, 0.8128], ["O", 0.7078, 0.1675, 0.4355], ["O", 0.8916, 0.5467, 0.4662], ["O", 0.788, 0.5112, 0.7903], ["P", 0.9116, 0.8779, 0.4589], ["Zr", 0.443, 0.8056, 0.9043], ["O", 0.6411, 0.6911, 0.7833], ["Zr", 0.6286, 0.518, 0.9062], ["O", 0.4904, 0.3752, 0.9051], ["P", 0.1089, 0.1072, 0.696], ["O", 0.4651, 0.5206, 0.6088], ["O", 0.8426, 0.0356, 0.628], ["O", 0.8431, 0.3625, 0.4205], ["P", 0.9809, 0.6299, 0.5827], ["O", 0.3015, 0.3126, 0.5166], ["O", 0.7093, 0.0242, 0.9631], ["O", 0.3613, 0.7035, 0.7818], ["Zr", 0.2861, 0.5683, 0.5911], ["P", 0.5631, 0.4725, 0.5803], ["Zr", 0.4521, 0.4126, 0.4865], ["Zr", 0.867, 0.1412, 0.6707], ["O", 0.674, 0.8871, 0.567], ["O", 0.0125, 0.8151, 0.7017], ["O", 0.4817, 0.2612, 0.7189], ["O", 0.6628, 0.6322, 0.4091], ["O", 0.7761, 0.6446, 0.8959], ["O", 0.2912, 0.5042, 0.7076], ["O", 0.5255, 0.4626, 0.8043], ["O", 0.2225, 0.7617, 0.5089], ["O", 0.0025, 0.6735, 0.8782], ["O", 0.2176, 0.7322, 0.4373], ["P", 0.9661, 0.2809, 0.8454], ["O", 0.1752, 0.9743, 0.6916], ["P", 0.1753, 0.89, 0.8825], ["O", 0.0015, 0.7002, 0.9618], ["P", 0.1466, 0.4413, 0.8151], ["O", 0.816, 0.6653, 0.7356], ["O", 0.7258, 0.7125, 0.5043], ["O", 0.2031, 0.9528, 0.4652], ["O", 0.0489, 0.9052, 0.9022], ["O", 0.9052, 0.0916, 0.9331], ["O", 0.6175, 0.8454, 0.4486], ["Zr", 0.7653, 0.5481, 0.5136], ["Zr", 0.6775, 0.3583, 0.8069], ["O", 0.2281, 0.019, 0.8814], ["P", 0.7255, 0.406, 0.6477], ["O", 0.8546, 0.7126, 0.8092], ["O", 0.5232, 0.2486, 0.4717], ["O", 0.06, 0.2521, 0.9603], ["O", 0.6407, 0.5738, 0.5635], ["Zr", 0.9106, 0.7685, 0.9158], ["O", 0.7644, 0.5294, 0.6617], ["P", 0.62, 0.2742, 0.7121], ["O", 0.8297, 0.312, 0.6492], ["O", 0.8679, 0.8665, 0.9883], ["O", 0.6959, 0.1322, 0.8999], ["O", 0.5086, 0.3822, 0.552], ["O", 0.2365, 0.4545, 0.8496], ["O", 0.8362, 0.917, 0.493], ["O", 0.4882, 0.9764, 0.9108], ["O", 0.8443, 0.7957, 0.4278], ["Zr", 0.5098, 0.1544, 0.9085], ["O", 0.8997, 0.5416, 0.5596], ["Zr", 0.1014, 0.1216, 0.9213], ["O", 0.9578, 0.3956, 0.8713], ["O", 0.7994, 0.7841, 0.6509], ["O", 0.4621, 0.528, 0.4413], ["Zr", 0.3108, 0.8638, 0.8026], ["O", 0.5022, 0.626, 0.8784], ["P", 0.174, 0.8233, 0.4699], ["O", 0.4131, 0.0237, 0.7936], ["Zr", 0.8895, 0.5658, 0.8511], ["Zr", 0.8112, 0.8729, 0.6013], ["P", 0.4475, 0.1527, 0.8085], ["O", 0.9731, 0.6107, 0.6273], ["O", 0.6275, 0.06, 0.4962], ["O", 0.5068, 0.0594, 0.4341], ["O", 0.5178, 0.7241, 0.9537], ["O", 0.3551, 0.2399, 0.7873], ["O", 0.87, 0.3729, 0.9883], ["Zr", 0.8956, 0.6645, 0.6804], ["Zr", 0.4933, 0.64, 0.8157], ["O", 0.3688, 0.8757, 0.9863], ["O", 0.0653, 0.1523, 0.6561], ["O", 0.0819, 0.3099, 0.8164], ["O", 0.8525, 0.2675, 0.8195], ["O", 0.1684, 0.8772, 0.7571], ["O", 0.7137, 0.4407, 0.8605], ["P", 0.243, 0.275, 0.5546], ["O", 0.3808, 0.8806, 0.4064], ["O", 0.3776, 0.3664, 0.9915], ["O", 0.0701, 0.5741, 0.6986], ["O", 0.6339, 0.4544, 0.4904], ["O", 0.3026, 0.3314, 0.4378], ["O", 0.9875, 0.0919, 0.7187], ["O", 0.0275, 0.798, 0.4724], ["O", 0.2178, 0.435, 0.7762], ["O", 0.5151, 0.1921, 0.9645], ["P", 0.5918, 0.1347, 0.4608], ["O", 0.1698, 0.84, 0.84], ["O", 0.4546, 0.7981, 0.5099], ["O", 0.4372, 0.8172, 0.8431], ["O", 0.1151, 0.6113, 0.5705], ["O", 0.7869, 0.9159, 0.9032], ["O", 0.2334, 0.6031, 0.6455], ["O", 0.3617, 0.5805, 0.5225], ["P", 0.7801, 0.0421, 0.9229], ["O", 0.579, 0.1921, 0.7983], ["Zr", 0.3078, 0.4053, 0.9052], ["P", 0.3536, 0.7215, 0.527], ["P", 0.2036, 0.5974, 0.6895], ["O", 0.2426, 0.3841, 0.5835], ["O", 0.6888, 0.3405, 0.7439], ["O", 0.6872, 0.5048, 0.9613], ["P", 0.7762, 0.6493, 0.7784], ["O", 0.2319, 0.7411, 0.702], ["O", 0.2023, 0.1947, 0.7151], ["O", 0.007, 0.1686, 0.8671], ["O", 0.1236, 0.1567, 0.4142], ["O", 0.9618, 0.9917, 0.4377], ["O", 0.189, 0.0275, 0.9637], ["O", 0.4323, 0.1679, 0.8525], ["O", 0.256, 0.2426, 0.912], ["P", 0.1396, 0.8483, 0.7152], ["Zr", 0.6387, 0.8685, 0.5079], ["O", 0.3367, 0.7404, 0.5712], ["Zr", 0.3126, 0.3295, 0.7391], ["O", 0.941, 0.7657, 0.5748], ["O", 0.616, 0.3621, 0.6743], ["O", 0.6916, 0.1602, 0.6982]]}, "definitions": "The barrier for holes is the channel's valence edge less the insulator's, and that for electrons is the insulator's conduction edge less the channel's. By our own rule, the glass's valence edge passes over one filled level for every 20 anions, which in oxides usually puts it 0.2 to 0.7 eV under the highest, and with nitrogen can put it further. Its conduction edge passes over up to as many empty levels that are spread over fewer than ten atoms.", "run_times": ["r²SCAN and HSE06 on the channel's crystal in our DFT code (8 atoms): 26 s on 16 vCPUs (Intel Xeon).", "melt, quench and vibrations of the glass with PET-MAD, 6 runs (104 atoms): 822 to 900 s each on 4 vCPUs (Intel Xeon).", "r²SCAN relaxation of the glass in our DFT code, 6 runs (104 atoms): 122 to 902 s each on 16 vCPUs (AMD EPYC, Intel Xeon).", "levels of the glass in our DFT code, once with HSE06 and twice with dielectric-dependent PBE0, 6 runs (104 atoms): 188 to 591 s each on 16 vCPUs (AMD EPYC, Intel Xeon).", "melt and quench of the insulator on the channel with PET-MAD, 10 runs (221 atoms): 608 to 1,240 s each on 16 vCPUs (AMD EPYC, Intel Xeon).", "r²SCAN relaxation of the stack in our DFT code, 10 runs (221 atoms): 130 to 341 s each on 16 vCPUs (AMD EPYC, Intel Xeon)."]}